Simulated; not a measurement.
{"property": "binding of a point defect to a dislocation", "host": "InP", "host_structure": "zinc-blende", "dislocation": "Lomer edge dislocation", "burgers_vector": "1/2⟨110⟩, 4.18 Å long", "line": "⟨110⟩", "glide_plane": "{001}", "core": "In core", "form": "5/7 ring (rings as seen along the line)", "defect": "Ga in place of In", "series": ["Substitutes for In, and its vacancy, at the Lomer edge dislocation (In core) in InP, by defect", "Ga in place of In at the dislocations of InP, by dislocation"], "definition": "The defect's energy in the perfect crystal less that at its best place found at the core, each over the same cell without it, so that a positive value means attraction. The defect is defined by the atoms added and removed, and may take any shape. The main value has the Fermi level at the middle of each method's own gap, and on each side the charge that HSE06 makes stable there, among those found. The cores' own bands keep their filling.", "cell": "A periodic cell of 560 atoms, 16.7 Å long along the line, has two straight dislocations of opposite sign. Each lies 21 Å from the nearest other, and the cell was strained to cancel its mean stress, except along the line. The two cores are chemically unlike, and can carry opposite charges, which shifts each one's electrostatic potential. One dislocation takes the defect.", "method": "Plane-wave PAW DFT in our DFT code, at 0 K, with no vibrations or spin–orbit coupling. Every run has a cutoff of 330 eV (the middle of its fade, and below the program's default for many elements) and Gaussian smearing of 0.01 eV. r²SCAN relaxed the structures, at its own lattice. The values in HSE06 and a dielectric-dependent r²SCAN hybrid (10.3% exact exchange, which is 1/ε∞ in r²SCAN) are single points on those. Each supercell's energy follows our DFT code's search for lower electronic states, magnetic ones included. The reference is a perfect supercell of 576 atoms with the same length along the line. Forces are under 0.02 eV/Å, at the k-point (¼, ¼, ¼). Charged cells have Kumagai and Oba's correction, with r²SCAN's static permittivity (a mean of 12.7), and the two cells are aligned by the potential at the atoms farthest from the cores. A charge counts only where our own test finds its carriers bound to the defect, and not spread through the cell or along a core. A carrier that only a hybrid's own relaxation would trap is missed.", "search": "At the core the learned potential PET-MAD made 54 relaxations, from unlike sites and from random leaps. At each charge of the main search another learned potential relaxed 32 starts. DFT relaxed 21 structures: the lowest of those and some sites picked for their strain or bonding, and at other charges its own lowest and some with a bond opened. The perfect crystal was searched likewise, with 3 in DFT.", "known_errors": "This kind of calculation missed its small check against measurements. In Si, r²SCAN binds neutral O 44% and neutral B 90% more strongly than measured, and neutral Au 53% more weakly, though measurements average over sites. A weaker check of sites, mostly against images of nitride alloys, passed with 9 of 10: in eight cases in GaN, AlN and diamond (four from one experiment) r²SCAN puts the solute on the observed side of the core, as its size alone would, and in GaN it picks the dislocation that gathers more Al, but not the one that gathers more Mg. Binding energies in other hosts, and the charge levels, are unchecked. In 15 repeats, a cell with 1.8 times the atoms changed r²SCAN's binding by 0.025 eV (3%) on average, and by up to 0.08 eV (20%) for a charged dopant in GaAs. In 5, a longer line changed it by 0.016 eV (1%) on average. In 29 random cases, two searches from different seeds, one twice as wide and neither with exchanges of atoms, gave main values within 0.05 eV in 25. For a vacancy and an interstitial in SiC they differed by 0.6 and 0.7 eV (19 and 66%). In 6 cases the energy at some charge differed by over 0.1 eV, so the other charges and the levels are less sure. On 67 bindings in 14 semiconductors, r²SCAN in VASP differed by 0.024 eV (2%) on average, and at most by 0.18 eV (43%), for Cu in InP. That leaves out five in which VASP ended in another spin state, and those in which it gave no value. In 58 tests of r²SCAN, PBEsol and RPBE on small cells, these settings gave forces within 0.5% of those at 600 eV with the default cores.", "doubts": ["Some of these results are doubtful; see the notes after them."], "charge": {"at_the_core": 0, "in_the_perfect_crystal": 0}, "binding_energy_eV": {"r²SCAN": 0.45, "HSE06": 0.44, "dielectric-dependent r²SCAN hybrid": 0.46}, "by_charge": {"+3": {"r²SCAN at the core": "4 P at 2.33–2.35 Å, 1.0 μB, but not stable while the clean core is neutral, so the core itself may hold these carriers", "r²SCAN in the perfect crystal": "not calculated"}, "+2": {"r²SCAN at the core": "4 P at 2.33–2.35 Å, 0.0 μB, but not stable while the clean core is neutral, so the core itself may hold these carriers", "r²SCAN in the perfect crystal": "leaves holes in a band"}, "+1": {"r²SCAN at the core": "4 P at 2.32–2.36 Å, 1.0 μB, but not stable while the clean core is neutral, so the core itself may hold these carriers", "r²SCAN in the perfect crystal": "not calculated"}, "0": {"r²SCAN at the core": "4 P at 2.32–2.37 Å, 0.0 μB", "r²SCAN in the perfect crystal": "4 P at 2.40–2.41 Å, 0.0 μB", "binding_eV": {"r²SCAN": 0.45, "HSE06": 0.44}}, "−2": {"r²SCAN at the core": "leaves electrons in a band", "r²SCAN in the perfect crystal": "leaves electrons in a band"}}, "charge_levels": {"about": "Transitions between the charges that count, in eV above the perfect crystal's valence edge, so with no shallow, hydrogen-like ones. HSE06 has only the charges that r²SCAN makes stable, or nearly so, in or near its gap, at the core or in the crystal. The core's are given only within the window in which the clean core stays neutral, as judged by the clean array's bands and by opening a bond to trap two carriers.", "r²SCAN": {"crystal's_gap": 1.03, "in_the_perfect_crystal": "none found", "window": [0.37, 0.61], "at_the_core": "none found", "binding_eV_with_the_Fermi_level_at_the_window's_ends": [0.47, 0.45]}, "HSE06": {"crystal's_gap": 1.36, "in_the_perfect_crystal": "none found", "window": [0.59, 0.91], "at_the_core": "none found", "binding_eV_with_the_Fermi_level_at_the_window's_ends": [0.48, 0.44]}}, "by_place": {"about": "r²SCAN's binding at each unlike place that it relaxed, with the charge 0 there and in the perfect crystal. ", "columns": ["x from the core's middle (Å)", "y", "the clean site's volume (% over the crystal's)", "nearest atoms", "binding (eV)"], "rows": [[0.0, -4.9, -9.2, "4 P at 2.32–2.37 Å", 0.45], [-1.4, -2.1, 5.7, "3 P + 1 In at 2.36–2.63 Å", 0.2], [10.4, 7.4, -0.2, "4 P at 2.37–2.43 Å", 0.01, "between the dislocations"], [5.4, -1.6, 0.0, "4 P at 2.35–2.53 Å", -0.11], [0.0, 4.0, 9.9, "4 P at 2.47–2.52 Å", -0.44]]}, "structures_in_r²SCAN": {"about": "Of the main states. Atoms are given in Å from the guest, with z along the line, and at the core y normal to {001}. The crystal's nearest neighbours are 2.56 Å apart. A Löwdin charge depends on its basis, and suits only a comparison of the two places.", "clean_core": {"period_ang": 4.18, "in_8.35_ang_of_line": {"rings_of_3_4_5_or_7_atoms": {"5": 4, "7": 4}, "atoms_without_their_four_usual_neighbours": {"In bonded to 1 In and 3 P": 4}}, "shortest_and_longest_bonds_ang": {"In–P": [2.47, 2.79], "In–In": [2.74, 2.74]}, "least_and_greatest_bond_angle_deg": [99, 133]}, "at_the_core": {"ang_from_the_core's_middle": 4.9, "side": "the extra half-plane's (compressed)", "clean_site's_Voronoi_volume_percent_over_the_crystal's": -9.2, "clean_site's_neighbours": {"P": 4}, "nearest_atoms": "4 P at 2.32–2.37 Å", "ang_off_its_site": 0.02, "host_atoms_that_moved_over_0.3_bonds": 0, "Lowdin_charge_e": 0.13, "moment_added_to_the_cell_muB": 0.0, "atoms": ["Ga 0.00 0.00 0.00", "P 1.84 1.41 0.00", "P -1.84 1.42 0.00", "P 0.00 -1.33 -1.96", "P 0.00 -1.33 1.96", "In 1.37 2.85 2.07", "In 1.37 2.85 -2.07", "In -1.37 2.85 2.07", "In -1.36 2.85 -2.07", "In -3.92 0.08 0.00", "In 3.92 0.08 0.00", "In 2.04 -2.77 -2.06", "In 2.04 -2.77 2.06", "In -2.04 -2.77 -2.06", "In -2.05 -2.77 2.06", "In 0.00 -0.02 4.13", "In 0.00 -0.02 -4.13"]}, "in_the_perfect_crystal": {"nearest_atoms": "4 P at 2.40–2.41 Å", "ang_off_its_site": 0.0, "host_atoms_that_moved_over_0.3_bonds": 0, "Lowdin_charge_e": 0.15, "moment_added_to_the_cell_muB": 0.0, "relaxation_volume_from_the_cell's_pressure_ang3": -12.1, "atoms": ["Ga 0.00 0.00 0.00", "P 0.00 2.40 0.00", "P -2.27 -0.80 0.00", "P 1.13 -0.80 1.97", "P 1.13 -0.80 -1.97", "In 3.57 0.00 2.06", "In -1.19 3.37 2.07", "In 1.19 -3.37 2.06", "In -1.19 3.37 -2.07", "In -3.57 0.00 2.07", "In 3.57 0.00 -2.06", "In 2.38 3.37 0.00", "In 1.19 -3.37 -2.06", "In -3.57 0.00 -2.07", "In -2.38 -3.37 0.00", "In 0.00 0.00 4.14", "In 0.00 0.00 -4.14"]}}, "notes_on_the_results": {"doubts": ["So whatever happens over about 5 Å from a core may owe more to the cell than to a lone dislocation."]}, "run_times": ["r²SCAN relaxation of the host alone in the dipole's cell, with a search for lower electronic states, in our DFT code (560 atoms): 52 s on one H200.", "a search of a defect's sites and shapes, with the learned potential PET-MAD, 2 runs (560 to 576 atoms): 143 to 183 s each on 16 vCPUs (Intel Xeon).", "r²SCAN relaxation of the defect in the dipole's cell, with a search for lower electronic states, in our DFT code, 21 runs (560 atoms): 50 to 141 s each on one H100.", "relaxations with a learned potential, and not DFT, 8 runs (560 to 576 atoms): 3 to 6 s each on one shared H100.", "HSE06 single point of the defect in the dipole's cell, with a search for lower electronic states, in our DFT code, 4 runs (560 atoms): 116 to 118 s each on one H100.", "HSE06 single point of the host alone in the dipole's cell, with a search for lower electronic states, in our DFT code (560 atoms): 99 s on one H200.", "r²SCAN relaxation of carriers that the clean core traps, in the dipole's cell, with a search for lower electronic states, in our DFT code (560 atoms): 52 s on one H200.", "HSE06 single point of carriers that the clean core traps, in the dipole's cell, with a search for lower electronic states, in our DFT code (560 atoms): 107 s on one H100.", "r²SCAN relaxation of carriers that the clean core traps, in the dipole's cell, with a search for lower electronic states, in our DFT code (560 atoms): 63 s on one H100.", "dielectric-dependent r²SCAN hybrid single point of the defect in the dipole's cell, with a search for lower electronic states, in our DFT code (560 atoms): 145 s on one H100.", "dielectric-dependent r²SCAN hybrid single point of the host alone in the dipole's cell, with a search for lower electronic states, in our DFT code (560 atoms): 132 s on one H200.", "r²SCAN relaxation of the host alone in the perfect supercell, with a search for lower electronic states, in our DFT code (576 atoms): 46 s on one H100.", "r²SCAN relaxation of the defect in the perfect supercell, with a search for lower electronic states, in our DFT code, 3 runs (576 atoms): 48 to 62 s each on one H100.", "HSE06 single point of the defect in the perfect supercell, with a search for lower electronic states, in our DFT code (576 atoms): 122 s on one H100.", "HSE06 single point of the host alone in the perfect supercell, with a search for lower electronic states, in our DFT code (576 atoms): 111 s on one H200.", "dielectric-dependent r²SCAN hybrid single point of the defect in the perfect supercell, with a search for lower electronic states, in our DFT code (576 atoms): 165 s on one H100.", "dielectric-dependent r²SCAN hybrid single point of the host alone in the perfect supercell, with a search for lower electronic states, in our DFT code (576 atoms): 148 s on one H200."]}